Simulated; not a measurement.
{"formula": "Ba3InRu2O9", "space_group": "P6_3/mmc", "property": "magnetic ground state among collinear orders", "method": {"name": "r²SCAN", "program": "dft", "known_error": "On insulators without a U in our tests, it told rightly whether a magnet has a net moment or is an antiferromagnet in 124 of 135, missed measured ordered moments by 0.4 μB on average, and gave an order to 9 of 22 that really have none. Its competing phases and elements may have used one too. Put on one zero, their energies agreed within 0.13 meV per atom in nine of ten, but about one magnetic run in fifty ended in another state."}, "notes": ["The moments are spins alone, and a site's is that within a sphere whose radius is about 0.4 of its atom's shortest bond. That holds only a third to three quarters of a 4d or 5d ion's spin.", "A label such as O1 counts that element's sites, in the structure's order."], "caution": "Some of these results are doubtful; see the notes after them.", "structure": {"cell": {"a": 5.855, "c": 14.258}, "sites": [["Ba", "2b", 0, 0, 0.25], ["Ba", "4f", "1/3", "2/3", 0.0926], ["In", "2a", 0, 0, 0], ["Ru", "4f", "1/3", "2/3", 0.6603], ["O", "6h", 0.5117, 0.0234, 0.25], ["O", "12k", 0.1721, 0.3442, 0.5865]], "relaxed_in": "r²SCAN", "starting_structure": "a measured one from the Crystallography Open Database"}, "values": {"magnetic_order": "antiferromagnetic", "kind_of_order_is_decided_in_this_method": true, "net_moment_μB_per_formula_unit": 0.0, "site_moments_μB": {"Ru": [1.37, -1.37], "O1": [0.09, -0.09], "O2": [0.13, -0.13]}, "list_of_orders": [{"order": "the ground state's order (spins opposed in none of the Ru–Ru pairs at 2.56 Å and all at 5.69 Å)", "energy_meV_per_magnetic_atom": -10.5}, {"order": "spins opposed in none of the Ru–Ru pairs at 2.56 Å and 2/3 at 5.69 Å", "energy_meV_per_magnetic_atom": -10.0}, {"order": "spins opposed in none of the Ru–Ru pairs at 2.56 Å and 1/3 at 5.69 Å", "energy_meV_per_magnetic_atom": -7.4}, {"order": "parallel spins", "energy_meV_per_magnetic_atom": 0}, {"order": "spins opposed in all of the Ru–Ru pairs at 2.56 Å and 2/3 at 5.69 Å", "energy_meV_per_magnetic_atom": 106}]}, "ground_state": {"method": "r²SCAN", "program": "dft", "energy_above_hull_meV_per_atom": 0}, "notes_on_the_results": {"notes": ["By their coarse meshes of k-points, the list's energies can be several meV off.", "Spins are parallel out to 2.56 Å, and opposed in all of the Ru–Ru pairs at 5.69 Å and in none at 5.86 Å. The spins form alternating (100) layers, 1.7 to 3.4 Å apart.", "This is the lowest state found from ten collinear starts. The list's distances and energies, per Ru, are from rougher runs with fewer k-points, on the structure relaxed from parallel spins. With the full k-points, and relaxed only where that promised a gain, this state lies 10.5 meV per Ru below parallel spins. Relaxing this order promised next to no gain, so its structure is the one to which the parallel start relaxed. The list leaves out further states, from +67 up. In the list, the state at +106 is a metal.", "Without a U, the gap in r²SCAN of a compound with moments on an open d shell can be several times too narrow.", "The ground state leaves out spin–orbit coupling, which is strong on Ru, and can change or remove the moments, and with them the order and any gap."]}}